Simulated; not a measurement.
{"formula": "Li6CdTl5", "space_group": "Immm", "property": "orbital make-up of the electronic states", "method": {"name": "r²SCAN, with Löwdin's projections of the states", "program": "our DFT code", "known_error": "In our tests on 61 crystals, our DFT code and VASP agreed within 0.05 eV on a centre and 1 point on a share nine times in ten, but another choice of orbitals often changes a share by 10 to 60% of itself, and typically moves a centre by 0.1 eV, or by 0.3 for an early metal's d and 0.7 for a metal's p."}, "notes": ["Our DFT code projects the states on free atoms' orbitals, made orthogonal by Löwdin's method, and our own script averages over energy, so counts and shares are approximate.", "A shell's centre is the mean energy of the middle 80% of its filled states, over all its element's atoms, and its marks are the means around their 10% and 90% points. Its count includes its share of the bonds, so a formally empty shell has one too.", "In our tests against measurement (in arXiv:1505.05245 and arXiv:2007.11150), r²SCAN put the d states of Zn and Cd 1.6 to 3.2 eV too high.", "Energies are from the Fermi level, and states are counted down to −17 eV. A shell may have gaps between its marks, so its centre is a mean and needn't be a level. Weight in a distant band can pull a mark far out, and the centre too.", "Densities of states are of both spins, and are converged to about 5%, except beside narrow peaks and in dips. Those at the Fermi level are averaged over about 0.1 eV, so beside a steep edge they take in its tail.", "The rest of the states lies in shells that aren't named, such as most elements' outer s, or in no orbital, as between the atoms. Most metals' empty p shells aren't projected on, so their neighbours' counts and shares take in part of that weight.", "These states are calculated without spin–orbit coupling, which would split Tl 6p."], "structure": {"cell": {"a": 4.861, "b": 6.773, "c": 14.553}, "sites": [["Li", "4g", 0, 0.2525, 0], ["Li", "8l", 0, 0.2493, 0.3331], ["Cd", "2b", 0, 0.5, 0.5], ["Tl", "2c", 0.5, 0.5, 0], ["Tl", "4i", 0, 0, 0.161], ["Tl", "4j", 0.5, 0, 0.3318]], "relaxed_in": "r²SCAN", "starting_structure": "a calculated one from the Alexandria database"}, "values": {"filled_shells": {"Cd 4d": {"electrons_per_atom": 10.0, "centre_eV": -9.16, "lower_mark_eV": -9.2, "upper_mark_eV": -9.1}, "Tl 6s": {"electrons_per_atom": 1.5, "centre_eV": -6.48, "lower_mark_eV": -8.6, "upper_mark_eV": -2.8}, "Tl 6p": {"electrons_per_atom": 2.4, "centre_eV": -2.17, "lower_mark_eV": -6.6, "upper_mark_eV": -0.4}}, "states_at_the_fermi_level_per_eV_per_atom": 0.31, "mean_states_per_eV_per_atom_in_ranges_from_the_fermi_level": {"−1.5 to 0 eV": 0.33, "−0.3 to 0 eV": 0.33, "0 to 0.3 eV": 0.3, "0 to 1.5 eV": 0.31}, "shares_at_the_fermi_level_percent": {"Tl 6p": 76, "Tl 6s": 10, "the rest": 14}, "states_at_the_fermi_level_per_eV_per_atom_of_its_element": {"Cd 4d": 0.008, "Tl 6s": 0.073, "Tl 6p": 0.56}}, "ground_state": {"method": "r²SCAN", "program": "our DFT code", "energy_above_hull_meV_per_atom": 3, "magnetic_order": "none"}, "notes_on_the_results": {"notes": ["Within 1.5 eV of the Fermi level the density of states, per eV and atom and averaged over about 0.1 eV, is highest (0.37) at the lower end of that range. Within 1.5 eV of the Fermi level it is lowest (0.30) at +0.90 eV."]}, "run_times": {"this_property": ["Our DFT code, r²SCAN single point with density of states (12 atoms, 8×8×8 k-mesh, 14×14×14 k-mesh for the density of states): 65 s on 16 vCPUs (Intel Xeon)."]}}